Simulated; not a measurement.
{"formula": "BaCuAsF", "space_group": "P4/nmm", "property": "Bader charges", "method": {"name": "r²SCAN, with Bader's analysis of the density", "program": "our DFT code", "known_error": "In our tests on over 100 crystals, our DFT code's and VASP's mean charges of an element differed by 0.01 e in the median, and by about 0.3 e at most, in perchlorates, where our DFT code's match a calculation with all the electrons."}, "notes": ["A Bader charge is not an oxidation state: in a salt it's usually smaller, and in an alloy it also counts how the atoms share the space.", "Our own script averages the atoms' charges, and gives any maximum of the density on a bond between two like atoms of a non-metal or metalloid to those atoms.", "Electrons between the atoms, as in an electride, count as an atom's unless the density has a maximum there."], "structure": {"origin_choice": 2, "cell": {"a": 4.256, "c": 9.018}, "sites": [["Ba", "2c", 0.25, 0.25, 0.3273], ["Cu", "2a", 0.75, 0.25, 0], ["As", "2c", 0.25, 0.25, 0.8659], ["F", "2b", 0.75, 0.25, 0.5]], "relaxed_in": "r²SCAN", "starting_structure": "a calculated one, made by putting other elements into a structure from the Materials Project or the Crystallography Open Database and relaxing it with the learned potential PET-OMat"}, "values": {"mean_charges_e": {"Ba": 1.54, "Cu": 0.18, "As": -0.86, "F": -0.86}, "mean_basin_volumes_Å3": {"Ba": 24.6, "Cu": 14.3, "As": 27.8, "F": 15.0}}, "ground_state": {"method": "r²SCAN", "program": "our DFT code", "energy_above_hull_meV_per_atom": 11, "magnetic_order": "none"}, "run_times": {"this_property": ["Our DFT code, r²SCAN single point with Bader charges (8 atoms, 512 k-points): 21 s on 4 vCPUs (AMD EPYC)."]}}